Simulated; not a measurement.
{"formula": "CrNbS4", "space_group": "P2/m", "property": "altermagnetism and spin splitting", "method": {"name": "r²SCAN+rVV10", "program": "dft", "known_error": "Its classing of a given order agreed with a second analysis for all 137 antiferromagnets in our tests, so it is as sure as the calculated order and structure."}, "notes": ["These values belong to the calculated collinear order, which may well not be the real one, and another order would have others.", "The remaining notes are on the crystal's structure and ground state.", "r²SCAN+rVV10 can give a metal moments that are too large, or that the real one lacks, and can choose the wrong order."], "caution": "The crystal's structure or ground state is in some doubt; see the notes after the results.", "values": {"is_altermagnet": false, "largest_spin_moment_within_a_sphere_μB": 2.58}, "structure": {"cell": {"a": 5.793, "b": 3.43, "c": 6.242, "beta": 107.99}, "sites": [["Cr", "1a", 0, 0, 0], ["Nb", "1e", 0.5, 0.5, 0], ["S", "2m", 0.2465, 0, 0.7543], ["S", "2n", 0.2368, 0.5, 0.2369]], "relaxed_in": "r²SCAN+rVV10", "starting_structure": "a calculated one from the Alexandria database"}, "ground_state": {"method": "r²SCAN+rVV10", "program": "dft", "energy_above_hull_meV_per_atom": 53, "magnetic_order": "antiferromagnetic"}, "notes_on_the_results": {"notes": ["In the calculated order, spins are parallel out to 3.43 Å, and opposed in all of the Cr–Cr pairs at 5.79 Å and in all at 6.24 Å. The real crystal's pattern can be another.", "It isn't an altermagnet, since a translation takes one spin's atoms to the other's, which makes the two spins' bands the same at every k-point. None of the orders that were searched is one.", "The remaining notes are on the crystal's structure and ground state.", "The ground state's bands, in r²SCAN+rVV10, touch or overlap only slightly, and that functional can close a real gap."]}}